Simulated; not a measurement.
{"formula": "ScMgPd4Ga2", "space_group": "P4/mmm", "property": "relaxed structure and formation energy", "method": {"name": "r²SCAN", "program": "dft", "known_error": "On alloys and other crystals with few anions or none in our tests, it missed measured formation enthalpies by 0.05 eV per atom and volumes by 1.5% on average. Its competing phases and elements may have used any of our builds. Put on one zero, their energies agreed within 0.13 meV per atom in nine of ten, but about one magnetic run in fifty ended in another state."}, "notes": ["A learned potential took the relaxation's first steps, and DFT finished it. No distortion of lower symmetry was looked for, except any that an order of spins or orbitals brings, so the crystal may be unstable against one.", "The hull is built from a list of measured and predicted phases of these elements, in the same method. Most of those were relaxed by a learned potential and then loosely by DFT, which in a few left the potential's cell as it was.", "In our tests the cohesive energies of 22 transition metals missed by 0.4 eV per atom on average, and a compound carries its elements' errors in proportion.", "The states at the Fermi level are averaged over about 0.1 eV.", "A label such as Ga1 counts that element's sites, in the structure's order.", "The formation energy is relative to hcp Sc (ferromagnetic in r²SCAN, unlike the real metal; the moments lower that metal by about 40 meV per Sc atom), hcp Mg, fcc Pd (ferromagnetic in r²SCAN, unlike the real metal; the moments lower that metal by about 10 meV per Pd atom) and α-Ga.", "Our list of phases has no other structure of this formula, so none was compared."], "structure": {"cell": {"a": 4.473, "c": 6.166}, "sites": [["Sc", "1a", 0, 0, 0], ["Mg", "1d", 0.5, 0.5, 0.5], ["Pd", "4i", 0, 0.5, 0.2547], ["Ga", "1b", 0, 0, 0.5], ["Ga", "1c", 0.5, 0.5, 0]], "relaxed_in": "r²SCAN", "before_relaxation": {"source": "a calculated one from the Open Quantum Materials Database", "space_group": "P4/mmm", "cell": {"a": 4.477, "c": 6.34}, "sites": [["Sc", "1a", 0, 0, 0], ["Mg", "1d", 0.5, 0.5, 0.5], ["Pd", "4i", 0, 0.5, 0.2548], ["Ga", "1b", 0, 0, 0.5], ["Ga", "1c", 0.5, 0.5, 0]]}}, "values": {"formation_energy_eV_per_atom": -0.787, "energy_above_hull_meV_per_atom": 11, "cohesive_energy_eV_per_atom": 4.26, "band_gap_eV": 0.0, "states_at_fermi_level_per_eV_per_atom": 0.47, "unenhanced_sommerfeld_coefficient_mJ_per_K2_per_mol_of_atoms": 1.1, "density_g_per_cm3": 8.54, "volume_Å3_per_atom": 15.42, "magnetic_order": "none", "dimensions_of_bonding": 3, "is_polar": false, "nearest_neighbours_Å": {"Mg–Pd": 2.7, "Pd–Ga": 2.7, "Sc–Pd": 2.73}, "neighbours": {"Sc": "8 Pd at 2.73 Å and 6 Ga (2 at 3.08 and 4 at 3.16 Å)", "Mg": "8 Pd at 2.70 Å and 6 Ga (2 at 3.08 and 4 at 3.16 Å)", "Pd": "2 Mg at 2.70 Å, 4 Ga (2 at 2.70 and 2 at 2.73 Å), 2 Sc at 2.73 Å and 6 Pd (1 at 3.03, 1 at 3.14 and 4 at 3.16 Å)", "Ga1": "8 Pd at 2.70 Å, 2 Sc at 3.08 Å and 4 Mg at 3.16 Å", "Ga2": "8 Pd at 2.73 Å, 2 Mg at 3.08 Å and 4 Sc at 3.16 Å"}, "lowest_mixture_of_other_formulas": [{"formula": "ScPd3Ga2", "space_group": "P6_3/mmc", "share_of_atoms": 0.5, "formation_energy_eV_per_atom": -0.824, "structure_is_by_analogy": true}, {"formula": "Mg3Pd4Ga", "space_group": "I4/mmm", "share_of_atoms": 0.333, "formation_energy_eV_per_atom": -0.717, "structure_is_from": "Alexandria"}, {"formula": "ScPd2Ga", "space_group": "Fm-3m", "share_of_atoms": 0.167, "formation_energy_eV_per_atom": -0.882, "structure_is_from": "the Materials Project"}], "energy_above_that_mixture_meV_per_atom": 11}, "notes_on_the_results": {"notes": ["No lower state came from starting with parallel spins."]}, "run_times": {"relaxation_and_ground_state": ["The learned potential PET-MAD, first guess at the structure, which DFT may not use (8 atoms): 17 s on 4 vCPUs (AMD EPYC).", "r²SCAN single point, 5 runs (8 atoms): from 8 s (256 k-points, light settings) to 15 s (720 k-points) on 4 vCPUs (AMD EPYC), summing to 51 s.", "r²SCAN relaxation (8 atoms, 294 k-points, 7 steps): 19 s on 4 vCPUs (AMD EPYC).", "r²SCAN relaxation (8 atoms, 720 k-points, 4 steps): 10 s on 16 vCPUs (AMD EPYC).", "r²SCAN single point with band energies (8 atoms, 392 k-points, bands at 186 k-points): 15 s on 4 vCPUs (AMD EPYC).", "Together these used 9.5 vCPU-minutes."]}}